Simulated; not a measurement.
{"formula": "Dy3Ga5O12", "space_group": "Ia-3d", "property": "the electronic and static permittivities, Born charges and optical vibrations at Γ", "method": {"name": "the dielectric response, starting from the crystal as relaxed in B3LYP", "program": "our DFT code", "run_in": "B3LYP", "as_run": ["Our DFT code calculated the response to a field and the vibrations at Γ by perturbation theory in B3LYP, for the relaxed crystal. The force constants come from a coarser k-mesh than usual, and are corrected by the change that r²SCAN shows between the two."], "by_quantity": ["birefringence: B3LYP, of the electrons alone, at long wavelengths; in size", "refractive index: B3LYP, of the electrons alone, at long wavelengths"], "in_general": "Perturbation theory gives the electronic permittivity and, except in most magnets, the Born charges. Where it can't take the ground state's functional, another stands in. Harmonic vibrations give the ions' part. Against measurements, r²SCAN's electronic permittivity was typically 5% off (HSE06's 2%), at worst 31% high or 66% low, and the top frequency 3%. Across 120 crystals, r²SCAN's static permittivity was typically 4% off below 20, and 21% above. Our DFT code gives the electrons' response and force constants. A repeat uses VASP. Our own scripts take slopes where runs give only forces or Berry phases, impose symmetry and sum rules, find the modes, and apply Gonze and Lee's formulas.", "caveats": ["Our PAW files hold the 4f electrons of Dy in the core, as those of a trivalent ion, so its 4f moments and levels are left out unless a method treats that shell by name."]}, "notes": ["Our DFT code calculated the response to a field and the vibrations at Γ by perturbation theory in B3LYP, for the relaxed crystal. The force constants come from a coarser k-mesh than usual, and are corrected by the change that r²SCAN shows between the two."], "values": {"electronic_permittivity": 3.68, "static_permittivity": 13.4, "refractive_index": 1.919, "birefringence": 0, "lowest_optical_vibration_at_Γ_in_cm⁻¹": 81, "highest_vibration_at_Γ_without_the_longitudinal_shift_in_cm⁻¹": 736, "highest_vibration_at_Γ_with_the_longitudinal_shift_in_cm⁻¹": 736}, "structure": {"cell": {"a": 12.385}, "sites": [["Dy", "24c", 0.125, 0, 0.25], ["Ga", "16a", 0, 0, 0], ["Ga", "24d", 0.375, 0, 0.25], ["O", "96h", 0.0274, 0.0547, 0.6503]], "relaxed_in": "B3LYP", "starting_structure": "a measured one from the Crystallography Open Database"}, "notes_on_the_results": {"notes": ["Electronic permittivity ε∞, with the ions held: 3.68. Well below the gap and above the vibrations, the mean gives a refractive index of 1.919.", "Born charges in e, as means over directions: Dy +3.78, Ga1 +3.38, Ga2 +2.79 (principal values +2.61, +2.61 and +3.16), O −2.21 (principal values −2.54, −2.09 and −1.99).", "Static permittivity, with the ions free and the cell held: 13.4. Of the 9.72 that the ions add to the mean, 3.41 comes from the vibration at 302 cm⁻¹ (kinetic energy 71% O and 22% Ga), 1.39 from that at 104 cm⁻¹ (47% Ga, 40% Dy and 13% O) and 1.38 from that at 352 cm⁻¹ (73% O and 26% Ga). The lowest vibration that adds 0.1 or more is at 81 cm⁻¹ (83% Dy and 12% Ga), and adds 0.12. The polar vibrations' mean frequency, weighted by what each adds and taken over inverse squares, is 197 cm⁻¹.", "Optical vibrations at Γ, without the longitudinal shift, run from 81 to 736 cm⁻¹, and number 237. The lowest one's kinetic energy is 83% Dy and 12% Ga, and the highest one's 100% O. With the field that a long polar wave brings, the polar vibrations reach 701 cm⁻¹ at most, so the highest frequency is still the 736 of one that isn't polar."]}, "run_times": {"this_calculation": ["Our DFT code, B3LYP DFPT Γ-point phonons with their ground state (80 atoms, 2×2×2 k-mesh): 3.6 h on 32 vCPUs (AMD EPYC).", "Our DFT code, r²SCAN DFPT Γ-point phonons with their ground state, 2 runs (80 atoms): 21 min (2×2×2 k-mesh) and 37 min (3×3×3 k-mesh) on 16 vCPUs (AMD EPYC).", "Our DFT code, B3LYP single point (80 atoms, 2×2×2 k-mesh): 9.3 min on 16 vCPUs (Intel Xeon).", "Our DFT code, B3LYP DFPT permittivity and Born charges with their ground state (80 atoms, 2×2×2 k-mesh): 19 min on 32 vCPUs (Intel Xeon).", "Together these used 145 vCPU-hours."]}}